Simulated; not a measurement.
{"formula": "Mg2InSbO6", "space_group": "R3", "property": "infrared spectrum", "method": {"name": "r²SCAN, from the harmonic vibrations at Γ and the Born charges", "program": "dft", "known_error": "In our tests of r²SCAN on 200 measured infrared and Raman lines of 41 crystals, half of the frequencies were within 1.6% and nine in ten within 7%, soft ones worst, but no intensity was compared with a measurement."}, "notes": ["By symmetry, the optical modes are 9A + 9E, seen in both Raman and infrared spectra.", "Only a few kinds of bond are examined in naming a mode's motion, so it may also stretch others.", "The lines are at their harmonic, transverse frequencies. Stability away from Γ wasn't calculated. Intensities are areas, averaged over directions and for a mole of the formula as it's written. A relative one has the largest as 100. Brackets give the direction of the field that is absorbed. Only the main shares of the kinetic energy are given.", "The values leave out spin–orbit coupling.", "The remaining notes are on the crystal's structure and ground state.", "The gap in r²SCAN is typically 20 to 30% too narrow, by our tests."], "values": {"infrared_active_lines": 18, "strongest_line_cm-1": 494, "its_intensity_km_per_mol": 1523, "total_intensity_km_per_mol": 6648, "highest_polar_longitudinal_frequency_cm-1": 729, "lines": [{"frequency_cm-1": 170, "symmetry": "A (∥ c)", "relative_intensity": 7, "raman_active": true, "kinetic_energy": "In 57%, Sb 18%"}, {"frequency_cm-1": 203, "symmetry": "E (⊥ c)", "relative_intensity": 10, "raman_active": true, "kinetic_energy": "In 61%, Sb 24%"}, {"frequency_cm-1": 261, "symmetry": "A (∥ c)", "relative_intensity": 18, "raman_active": true, "kinetic_energy": "Mg 46%, O 28%, Sb 20%"}, {"frequency_cm-1": 280, "symmetry": "E (⊥ c)", "relative_intensity": 12, "raman_active": true, "kinetic_energy": "O 63%, Mg 34%", "motion": "stretches Mg–O"}, {"frequency_cm-1": 292, "symmetry": "E (⊥ c)", "relative_intensity": 7, "raman_active": true, "kinetic_energy": "O 80%"}, {"frequency_cm-1": 305, "symmetry": "A (∥ c)", "relative_intensity": 46, "raman_active": true, "kinetic_energy": "Mg 65%, O 35%", "motion": "stretches Mg–O"}, {"frequency_cm-1": 316, "symmetry": "E (⊥ c)", "relative_intensity": 5, "raman_active": true, "kinetic_energy": "Mg 48%, O 36%"}, {"frequency_cm-1": 380, "symmetry": "A (∥ c)", "relative_intensity": 5, "raman_active": true, "kinetic_energy": "Mg 49%, O 28%, Sb 19%", "motion": "stretches Mg–O"}, {"frequency_cm-1": 380, "symmetry": "E (⊥ c)", "relative_intensity": 31, "raman_active": true, "kinetic_energy": "Mg 50%, O 37%"}, {"frequency_cm-1": 417, "symmetry": "A (∥ c)", "relative_intensity": 1, "raman_active": true, "kinetic_energy": "O 92%"}, {"frequency_cm-1": 429, "symmetry": "E (⊥ c)", "relative_intensity": 79, "raman_active": true, "kinetic_energy": "O 70%, Mg 28%", "motion": "stretches Mg–O"}, {"frequency_cm-1": 439, "symmetry": "A (∥ c)", "relative_intensity": 14, "raman_active": true, "kinetic_energy": "O 93%", "motion": "stretches Mg–O"}, {"frequency_cm-1": 494, "symmetry": "E (⊥ c)", "relative_intensity": 100, "raman_active": true, "kinetic_energy": "O 86%", "motion": "stretches Mg–O"}, {"frequency_cm-1": 530, "symmetry": "A (∥ c)", "relative_intensity": 19, "raman_active": true, "kinetic_energy": "O 93%", "motion": "stretches Mg–O"}, {"frequency_cm-1": 546, "symmetry": "E (⊥ c)", "relative_intensity": 15, "raman_active": true, "kinetic_energy": "O 97%", "motion": "stretches Sb–O"}, {"frequency_cm-1": 607, "symmetry": "A (∥ c)", "relative_intensity": 36, "raman_active": true, "kinetic_energy": "O 95%", "motion": "stretches Sb–O"}, {"frequency_cm-1": 651, "symmetry": "E (⊥ c)", "relative_intensity": 32, "raman_active": true, "kinetic_energy": "O 96%", "motion": "stretches Sb–O"}, {"frequency_cm-1": 701, "symmetry": "A (∥ c)", "relative_intensity": 0, "raman_active": true, "kinetic_energy": "O 100%", "motion": "stretches Sb–O"}]}, "structure": {"cell": {"a": 5.248, "c": 14.098}, "sites": [["Mg", "3a", 0, 0, 0], ["Mg", "3a", 0, 0, 0.4945], ["In", "3a", 0, 0, 0.2109], ["Sb", "3a", 0, 0, 0.7011], ["O", "9b", 0.0105, 0.7154, 0.6064], ["O", "9b", 0.0281, 0.345, 0.7673]], "relaxed_in": "r²SCAN", "starting_structure": "a calculated one, made by putting other elements into a structure from the Materials Project or the Crystallography Open Database and relaxing it with the learned potential PET-OMat"}, "ground_state": {"method": "r²SCAN", "program": "dft", "energy_above_hull_meV_per_atom": 0, "magnetic_order": "none"}, "notes_on_the_results": {"notes": ["The Born charges, as means over directions and each element's atoms, are 2.06 for Mg, 3.48 for In, 4.60 for Sb and −2.03 for O. A line's dipole needn't follow from the mean Born charges, since their principal values run from −2.73 to −1.54 for O."]}, "run_times": {"this_property": ["r²SCAN DFPT Γ-point phonons, permittivity and Born charges with their ground state (10 atoms, 98 k-points, further k-points of its own for the field's response): 14 s on 16 vCPUs (AMD EPYC)."]}}